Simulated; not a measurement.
{"formula": "CeAu2Ge2", "space_group": "C2/m", "property": "magnetic ground state among collinear orders", "method": {"name": "r²SCAN", "program": "dft", "known_error": "On compounds of Ce, Yb and the actinides in our tests, it told rightly whether a magnet has a net moment or is an antiferromagnet in 29 of 41, and gave moments to 30 of 43 that have no magnetic order."}, "notes": ["The moments are spins alone, and a site's is that within a sphere whose radius is about 0.4 of its atom's shortest bond.", "The values with spin–orbit coupling rest on a further run, with no atom moved and the spins started along c. All the others leave it out. A small change in Ce's spin doesn't show that the coupling matters little.", "r²SCAN leaves the 4f electron of trivalent Ce at the Fermi level, which can make an insulator a metal. A partly filled 4f shell has several states in r²SCAN, and a calculation can end in one that is up to 0.1 eV per atom above the lowest.", "r²SCAN can give a metal moments that are too large, or that the real one lacks, and can choose the wrong order.", "The moment on Ce is the spin alone, without the orbital moment, which opposes the spin and is usually larger."], "caution": "Some of these results are doubtful; see the notes after them.", "values": {"magnetic_order": "antiferromagnetic", "kind_of_order_is_decided_in_this_method": false, "net_moment_μB_per_formula_unit": 0.0, "site_moments_μB": {"Ce": [1.04, -1.04]}, "with_spin_orbit": {"sizes_of_spin_moments_μB": {"Ce": 1.03}}, "without_it_on_the_same_k_points": {"sizes_of_spin_moments_μB": {"Ce": 1.04}}, "list_of_orders_from_another_structure_or_filling": [{"order": "the ground state's order (spins opposed in 3/4 of the Ce–Ce pairs at 4.43 Å, half at 6.12 Å and half at 6.26 Å)", "energy_meV_per_magnetic_atom": -113}, {"order": "spins opposed in half of the Ce–Ce pairs at 4.43 Å, half at 6.12 Å and half at 6.26 Å", "energy_meV_per_magnetic_atom": -112}, {"order": "spins opposed in all of the Ce–Ce pairs at 4.43 Å, half at 6.12 Å and none at 6.26 Å", "energy_meV_per_magnetic_atom": -6.0}, {"order": "spins opposed in half of the Ce–Ce pairs at 4.43 Å, half at 6.12 Å and all at 6.26 Å", "energy_meV_per_magnetic_atom": -3.9}, {"order": "parallel spins", "energy_meV_per_magnetic_atom": 0}]}, "measured": ["The measured magnetic order is antiferromagnetic, down to 1.8 K, by magnetic susceptibility, on a single crystal, with k = (0, 0, 1) by earlier neutron diffraction, for the crystal whose published structure has space group I4/mmm (Joshi et al., arXiv:0910.5310, 2009).", "The measured ordered moment of its Ce atoms is 1.88 μB, at 1.5 K, by neutron diffraction, on a polycrystal, for the crystal whose published structure has space group I4/mmm (Loidl et al., Physical Review B, 1992). In Ce the orbital moment opposes the spin and is often the larger, so the measured moment can't be compared with a calculated spin, and any nearness of the two is chance.", "A real order can be non-collinear, or repeat over a longer distance than any of the few arrangements that are calculated.", "An ordered moment that is measured by neutrons includes the orbital part, and in an antiferromagnet is lowered by zero-point fluctuations of the spins, while a calculated one is the spin within a sphere.", "Measured on CeAu2Ge2 (ThCr2Si2-type tetragonal, I4/mmm): saturation moment per atom 0.372 μB (single crystal, in a saturating field, 2 K, magnetisation isotherm)."], "structure": {"cell": {"a": 11.29, "b": 4.457, "c": 4.473, "beta": 113.3}, "sites": [["Ce", "2a", 0, 0, 0], ["Au", "4i", 0.2458, 0, 0.7721], ["Ge", "4i", 0.3823, 0, 0.4115]], "relaxed_in": "r²SCAN", "starting_structure": "a calculated one from the Materials Project"}, "ground_state": {"method": "r²SCAN", "program": "dft", "energy_above_hull_meV_per_atom": 0}, "notes_on_the_results": {"notes": ["By their coarse meshes of k-points, the list's energies can be several meV off.", "The crystal's relaxation began in space group I4/mmm with 5 atoms in the primitive cell, and didn't keep that symmetry.", "The magnetic order is undecided, since the lowest states are too close to rank with confidence. One of them has a net moment of 1.1 μB per formula unit, and the values are for another. Spins are opposed in 3/4 of the Ce–Ce pairs at 4.46 Å and in half at 6.07 Å.", "This is the lowest state found from eight collinear starts. The list's distances and energies, per Ce, are from rougher runs with fewer k-points, on the structure to which parallel spins first relaxed. With the two compared states relaxed and with the full k-points, this state lies 0.3 meV per Ce below parallel spins. The list leaves out further states, from −2.8 up.", "Parallel spins gain 144 meV per Ce by a distortion that changes the crystal's symmetry, to which an opposed order led, and the comparison allows for that. Much of that gain may come from another filling of the f orbitals, and not from the atoms' moves.", "The list is from before parallel spins gained 144 meV per Ce, so its differences hold much of that gain, and aren't couplings of the spins."]}}